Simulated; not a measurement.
{"material": "amorphous B₂Si₂O₇ on GaN", "family": "amorphous insulators on GaN and silicon carbide", "design": {"channel": "GaN", "host": "B", "guest": "Si", "share": 0.5, "nitrogen": 0}, "what": "one periodic stack of amorphous B₂Si₂O₇ and GaN(0001), with two interfaces", "formula": "Ga120B24H18N120O93Si24", "method": "Quenched from the melt with the learned potential PET-MAD, and partly relaxed in r²SCAN with the channel's inner planes held. The barriers use this stack's line-up, HSE06 edges for the channel, and dielectric-dependent PBE0 edges for the vibrating glass. The channel is two mirrored halves, whose backs are capped with hydrogen and face each other across a gap.", "check_against_measurements": {"summary": "Barriers for holes were compared with 18 photoemission values from three groups, mostly of simple oxides on GaN. A change of insulator within one group's values was 0.63 eV off, against 1.03 eV for predicting no change, but among the metal oxides alone it was hardly better than predicting no change. Barriers for electrons failed the same check (1.6 eV off, no better than no change), and oxynitrides, the interface's own dipole and the other properties are unchecked.", "properties": {"barrier for holes": {"bar": "missed, with an error in a change of 0.63 eV, where 0.5 was allowed and predicting no change gives 1.03", "least_change_taken_as_resolved": "0.65 eV"}}, "failed": {"barrier for electrons": "an error in a change of 1.63 eV, against a bar of 0.50 and 1.60 for predicting no change"}}, "known_limit": "Against 12 measured cases on GaN and SiC, ten of this method's conduction edges were within about 0.8 eV, as often high as low. MgO's was about 3 eV too low, and that of an oxide of Al and Ti 1.5 eV too high. So a change in the barrier for electrons between insulators was no better than predicting none.", "caveats": ["By our own rule, a cell is partly crystallised if its cations' strongest Bragg peak is over half a perfect crystal's. Glassy ones have 0.15 to 0.4 of it, and some lie between.", "The hybrid's gaps of these glasses can miss those of real films by about 2 eV either way. Silica's is 9.9 eV against a measured 8.9 (Afanas'ev and Stesmans, 2000), and MgO's barriers on GaN are 2.3 eV for holes and 0.1 for electrons, against a measured 1.2 and 2.8 (Supardan and colleagues, 2019)."], "against_photoemission": "This very pair wasn't compared. In the check's SiO₂ on GaN, the barrier for holes is within 0.1 eV of the median of 2 series of measurements (whose values span 1.2 eV). This design may miss by another amount.", "quench_ps": 13.8, "partly_crystallised": false, "strongest_bragg_peak_of_the_cations": 0.214, "barriers_ev": {"electrons": 4.076, "holes": 3.195}, "r2scan_gap_at_one_k_point_ev": 2.201, "largest_force_left_ev_angstrom": 0.105, "structure_from_learned_potential": {"lattice_angstrom": [[9.567, 5.524, 0.0], [-9.567, 5.524, 0.0], [0.0, 0.0, 47.512]], "sites_fractional": [["Ga", 0.006, 0.5043, 0.5918], ["Ga", 0.1655, 0.8299, 0.5899], ["Ga", 0.0061, 0.0, 0.5899], ["Ga", 0.169, 0.3329, 0.5911], ["Ga", 0.333, 0.6688, 0.5913], ["Ga", 0.3266, 0.1597, 0.5854], ["Ga", 0.5004, 0.4993, 0.5898], ["Ga", 0.6802, 0.8348, 0.5918], ["Ga", 0.5008, 0.013, 0.5918], ["Ga", 0.6679, 0.3314, 0.589], ["Ga", 0.8296, 0.6604, 0.5882], ["Ga", 0.8371, 0.1726, 0.5921], ["N", 0.1688, 0.6665, 0.5751], ["N", 0.3309, 0.9967, 0.5757], ["N", 0.168, 0.1696, 0.5743], ["N", 0.3363, 0.5016, 0.5779], ["N", 0.5085, 0.8415, 0.5812], ["N", 0.4975, 0.3306, 0.5771], ["N", 0.664, 0.6638, 0.576], ["N", 0.84, 0.0066, 0.578], ["N", 0.6708, 0.1681, 0.5764], ["N", 0.8344, 0.4966, 0.5769], ["N", 0.9964, 0.828, 0.5769], ["N", 0.0037, 0.3364, 0.578], ["Ga", 0.1666, 0.666, 0.5355], ["Ga", 0.3329, 0.9983, 0.535], ["Ga", 0.1661, 0.1674, 0.5345], ["Ga", 0.3331, 0.5, 0.5364], ["Ga", 0.5012, 0.8345, 0.5375], ["Ga", 0.5001, 0.3337, 0.5354], ["Ga", 0.6661, 0.6667, 0.5353], ["Ga", 0.8345, 0.0017, 0.5366], ["Ga", 0.6676, 0.1664, 0.5358], ["Ga", 0.8347, 0.4996, 0.5358], ["Ga", 0.0002, 0.8329, 0.5358], ["Ga", 0.0004, 0.334, 0.5367], ["N", 0.0, 0.5, 0.5224], ["N", 0.1667, 0.8333, 0.5224], ["N", 0.0, 0.0, 0.5224], ["N", 0.1667, 0.3333, 0.5224], ["N", 0.3333, 0.6667, 0.5224], ["N", 0.3333, 0.1667, 0.5224], ["N", 0.5, 0.5, 0.5224], ["N", 0.6667, 0.8333, 0.5224], ["N", 0.5, 0.0, 0.5224], ["N", 0.6667, 0.3333, 0.5224], ["N", 0.8333, 0.6667, 0.5224], ["N", 0.8333, 0.1667, 0.5224], ["Ga", 0.0, 0.5, 0.4812], ["Ga", 0.1667, 0.8333, 0.4812], ["Ga", 0.0, 0.0, 0.4812], ["Ga", 0.1667, 0.3333, 0.4812], ["Ga", 0.3333, 0.6667, 0.4812], ["Ga", 0.3333, 0.1667, 0.4812], ["Ga", 0.5, 0.5, 0.4812], ["Ga", 0.6667, 0.8333, 0.4812], ["Ga", 0.5, 0.0, 0.4812], ["Ga", 0.6667, 0.3333, 0.4812], ["Ga", 0.8333, 0.6667, 0.4812], ["Ga", 0.8333, 0.1667, 0.4812], ["N", 0.1667, 0.6667, 0.4677], ["N", 0.3333, 1.0, 0.4677], ["N", 0.1667, 0.1667, 0.4677], ["N", 0.3333, 0.5, 0.4677], ["N", 0.5, 0.8333, 0.4677], ["N", 0.5, 0.3333, 0.4677], ["N", 0.6667, 0.6667, 0.4677], ["N", 0.8333, 1.0, 0.4677], ["N", 0.6667, 0.1667, 0.4677], ["N", 0.8333, 0.5, 0.4677], ["N", 0.0, 0.8333, 0.4677], ["N", 1.0, 0.3333, 0.4677], ["Ga", 0.1667, 0.6667, 0.4265], ["Ga", 0.3333, 1.0, 0.4265], ["Ga", 0.1667, 0.1667, 0.4265], ["Ga", 0.3333, 0.5, 0.4265], ["Ga", 0.5, 0.8333, 0.4265], ["Ga", 0.5, 0.3333, 0.4265], ["Ga", 0.6667, 0.6667, 0.4265], ["Ga", 0.8333, 1.0, 0.4265], ["Ga", 0.6667, 0.1667, 0.4265], ["Ga", 0.8333, 0.5, 0.4265], ["Ga", 0.0, 0.8333, 0.4265], ["Ga", 1.0, 0.3333, 0.4265], ["N", 0.0, 0.5, 0.4131], ["N", 0.1667, 0.8333, 0.4131], ["N", 0.0, 0.0, 0.4131], ["N", 0.1667, 0.3333, 0.4131], ["N", 0.3333, 0.6667, 0.4131], ["N", 0.3333, 0.1667, 0.4131], ["N", 0.5, 0.5, 0.4131], ["N", 0.6667, 0.8333, 0.4131], ["N", 0.5, 0.0, 0.4131], ["N", 0.6667, 0.3333, 0.4131], ["N", 0.8333, 0.6667, 0.4131], ["N", 0.8333, 0.1667, 0.4131], ["Ga", 0.0, 0.5, 0.3719], ["Ga", 0.1667, 0.8333, 0.3719], ["Ga", 0.0, 0.0, 0.3719], ["Ga", 0.1667, 0.3333, 0.3719], ["Ga", 0.3333, 0.6667, 0.3719], ["Ga", 0.3333, 0.1667, 0.3719], ["Ga", 0.5, 0.5, 0.3719], ["Ga", 0.6667, 0.8333, 0.3719], ["Ga", 0.5, 0.0, 0.3719], ["Ga", 0.6667, 0.3333, 0.3719], ["Ga", 0.8333, 0.6667, 0.3719], ["Ga", 0.8333, 0.1667, 0.3719], ["N", 0.1667, 0.6667, 0.3584], ["N", 0.3333, 1.0, 0.3584], ["N", 0.1667, 0.1667, 0.3584], ["N", 0.3333, 0.5, 0.3584], ["N", 0.5, 0.8333, 0.3584], ["N", 0.5, 0.3333, 0.3584], ["N", 0.6667, 0.6667, 0.3584], ["N", 0.8333, 1.0, 0.3584], ["N", 0.6667, 0.1667, 0.3584], ["N", 0.8333, 0.5, 0.3584], ["N", 0.0, 0.8333, 0.3584], ["N", 1.0, 0.3333, 0.3584], ["H", 0.3333, 1.0, 0.3369], ["H", 0.1667, 0.1667, 0.3369], ["H", 0.3333, 0.5, 0.3369], ["H", 0.5, 0.8333, 0.3369], ["H", 0.6667, 0.6667, 0.3369], ["H", 0.6667, 0.1667, 0.3369], ["H", 0.8333, 0.5, 0.3369], ["H", 0.0, 0.8333, 0.3369], ["H", 1.0, 0.3333, 0.3369], ["Ga", 0.0044, 0.4978, 0.9991], ["Ga", 0.1626, 0.8296, 0.0033], ["Ga", 0.0013, 0.9963, 0.001], ["Ga", 0.1879, 0.3272, 0.9929], ["Ga", 0.3313, 0.6689, 1.0], ["Ga", 0.3343, 0.177, 0.9966], ["Ga", 0.4953, 0.483, 0.9926], ["Ga", 0.6602, 0.8269, 0.0014], ["Ga", 0.4984, 0.0012, 0.0012], ["Ga", 0.6691, 0.3287, 0.0057], ["Ga", 0.8202, 0.6588, 0.0043], ["Ga", 0.843, 0.167, 0.0033], ["N", 0.163, 0.6648, 0.015], ["N", 0.3295, 0.0014, 0.0132], ["N", 0.1629, 0.1597, 0.0139], ["N", 0.336, 0.5047, 0.0109], ["N", 0.4978, 0.8356, 0.0139], ["N", 0.5072, 0.3292, 0.0141], ["N", 0.6576, 0.6596, 0.0142], ["N", 0.8327, 0.9956, 0.0128], ["N", 0.6736, 0.1642, 0.0137], ["N", 0.8354, 0.4981, 0.0124], ["N", 0.9917, 0.824, 0.0143], ["N", 0.0052, 0.3346, 0.0125], ["Ga", 0.1669, 0.6662, 0.0553], ["Ga", 0.3329, 0.0019, 0.0543], ["Ga", 0.1673, 0.1677, 0.054], ["Ga", 0.3336, 0.4995, 0.0523], ["Ga", 0.4987, 0.8327, 0.0548], ["Ga", 0.4987, 0.3334, 0.0546], ["Ga", 0.6633, 0.6643, 0.0548], ["Ga", 0.8336, 0.9988, 0.0549], ["Ga", 0.6673, 0.1654, 0.0557], ["Ga", 0.8352, 0.5003, 0.0553], ["Ga", 0.9995, 0.8331, 0.0555], ["Ga", 0.0035, 0.3347, 0.0537], ["N", 0.0, 0.5, 0.0681], ["N", 0.1667, 0.8333, 0.0681], ["N", 0.0, 0.0, 0.0681], ["N", 0.1667, 0.3333, 0.0681], ["N", 0.3333, 0.6667, 0.0681], ["N", 0.3333, 0.1667, 0.0681], ["N", 0.5, 0.5, 0.0681], ["N", 0.6667, 0.8333, 0.0681], ["N", 0.5, 0.0, 0.0681], ["N", 0.6667, 0.3333, 0.0681], ["N", 0.8333, 0.6667, 0.0681], ["N", 0.8333, 0.1667, 0.0681], ["Ga", 0.0, 0.5, 0.1093], ["Ga", 0.1667, 0.8333, 0.1093], ["Ga", 0.0, 0.0, 0.1093], ["Ga", 0.1667, 0.3333, 0.1093], ["Ga", 0.3333, 0.6667, 0.1093], ["Ga", 0.3333, 0.1667, 0.1093], ["Ga", 0.5, 0.5, 0.1093], ["Ga", 0.6667, 0.8333, 0.1093], ["Ga", 0.5, 0.0, 0.1093], ["Ga", 0.6667, 0.3333, 0.1093], ["Ga", 0.8333, 0.6667, 0.1093], ["Ga", 0.8333, 0.1667, 0.1093], ["N", 0.1667, 0.6667, 0.1228], ["N", 0.3333, 1.0, 0.1228], ["N", 0.1667, 0.1667, 0.1228], ["N", 0.3333, 0.5, 0.1228], ["N", 0.5, 0.8333, 0.1228], ["N", 0.5, 0.3333, 0.1228], ["N", 0.6667, 0.6667, 0.1228], ["N", 0.8333, 1.0, 0.1228], ["N", 0.6667, 0.1667, 0.1228], ["N", 0.8333, 0.5, 0.1228], ["N", 0.0, 0.8333, 0.1228], ["N", 1.0, 0.3333, 0.1228], ["Ga", 0.1667, 0.6667, 0.164], ["Ga", 0.3333, 1.0, 0.164], ["Ga", 0.1667, 0.1667, 0.164], ["Ga", 0.3333, 0.5, 0.164], ["Ga", 0.5, 0.8333, 0.164], ["Ga", 0.5, 0.3333, 0.164], ["Ga", 0.6667, 0.6667, 0.164], ["Ga", 0.8333, 1.0, 0.164], ["Ga", 0.6667, 0.1667, 0.164], ["Ga", 0.8333, 0.5, 0.164], ["Ga", 0.0, 0.8333, 0.164], ["Ga", 1.0, 0.3333, 0.164], ["N", 0.0, 0.5, 0.1775], ["N", 0.1667, 0.8333, 0.1775], ["N", 0.0, 0.0, 0.1775], ["N", 0.1667, 0.3333, 0.1775], ["N", 0.3333, 0.6667, 0.1775], ["N", 0.3333, 0.1667, 0.1775], ["N", 0.5, 0.5, 0.1775], ["N", 0.6667, 0.8333, 0.1775], ["N", 0.5, 0.0, 0.1775], ["N", 0.6667, 0.3333, 0.1775], ["N", 0.8333, 0.6667, 0.1775], ["N", 0.8333, 0.1667, 0.1775], ["Ga", 0.0, 0.5, 0.2187], ["Ga", 0.1667, 0.8333, 0.2187], ["Ga", 0.0, 0.0, 0.2187], ["Ga", 0.1667, 0.3333, 0.2187], ["Ga", 0.3333, 0.6667, 0.2187], ["Ga", 0.3333, 0.1667, 0.2187], ["Ga", 0.5, 0.5, 0.2187], ["Ga", 0.6667, 0.8333, 0.2187], ["Ga", 0.5, 0.0, 0.2187], ["Ga", 0.6667, 0.3333, 0.2187], ["Ga", 0.8333, 0.6667, 0.2187], ["Ga", 0.8333, 0.1667, 0.2187], ["N", 0.1667, 0.6667, 0.2321], ["N", 0.3333, 1.0, 0.2321], ["N", 0.1667, 0.1667, 0.2321], ["N", 0.3333, 0.5, 0.2321], ["N", 0.5, 0.8333, 0.2321], ["N", 0.5, 0.3333, 0.2321], ["N", 0.6667, 0.6667, 0.2321], ["N", 0.8333, 1.0, 0.2321], ["N", 0.6667, 0.1667, 0.2321], ["N", 0.8333, 0.5, 0.2321], ["N", 0.0, 0.8333, 0.2321], ["N", 1.0, 0.3333, 0.2321], ["H", 0.3333, 1.0, 0.2536], ["H", 0.1667, 0.1667, 0.2536], ["H", 0.3333, 0.5, 0.2536], ["H", 0.5, 0.8333, 0.2536], ["H", 0.6667, 0.6667, 0.2536], ["H", 0.6667, 0.1667, 0.2536], ["H", 0.8333, 0.5, 0.2536], ["H", 0.0, 0.8333, 0.2536], ["H", 1.0, 0.3333, 0.2536], ["Si", 0.6894, 0.7329, 0.7284], ["Si", 0.0525, 0.5199, 0.8318], ["O", 0.6356, 0.7941, 0.9642], ["O", 0.4631, 0.11, 0.7861], ["B", 0.6306, 0.0247, 0.8775], ["Si", 0.855, 0.165, 0.6597], ["O", 0.4463, 0.7657, 0.7547], ["O", 0.2417, 0.0216, 0.7358], ["O", 0.7986, 0.6958, 0.7148], ["Si", 0.9527, 0.5199, 0.7749], ["O", 0.8777, 0.5946, 0.8726], ["O", 0.1754, 0.2957, 0.6281], ["O", 0.0448, 0.3151, 0.7648], ["O", 0.4353, 0.752, 0.9079], ["O", 0.9574, 0.0802, 0.7758], ["O", 0.4663, 0.2302, 0.6625], ["Si", 0.141, 0.9541, 0.9478], ["B", 0.7624, 0.4926, 0.6883], ["Si", 0.3628, 0.973, 0.8042], ["O", 0.8852, 0.8022, 0.6645], ["O", 0.1014, 0.027, 0.623], ["O", 0.7162, 0.0674, 0.6798], ["O", 0.7299, 0.1108, 0.8959], ["Si", 0.5169, 0.4366, 0.8276], ["B", 0.0826, 0.2276, 0.9351], ["O", 0.5335, 0.4965, 0.6302], ["B", 0.0593, 0.1993, 0.7629], ["Si", 0.152, 0.6691, 0.9498], ["O", 0.5428, 0.7164, 0.7994], ["O", 0.8214, 0.7699, 0.8726], ["O", 0.3077, 0.0614, 0.9574], ["O", 0.3887, 0.4229, 0.6711], ["O", 0.9662, 0.4492, 0.8603], ["Si", 0.8813, 0.8638, 0.8443], ["Si", 0.8004, 0.1588, 0.708], ["O", 0.6271, 0.5381, 0.9622], ["O", 0.1302, 0.9631, 0.9139], ["O", 0.0687, 0.855, 0.7052], ["O", 0.7714, 0.8351, 0.7543], ["O", 0.365, 0.4184, 0.8208], ["O", 0.1894, 0.7051, 0.6733], ["Si", 0.3624, 0.2692, 0.6794], ["B", 0.8117, 0.7599, 0.6404], ["Si", 0.1088, 0.1459, 0.6441], ["Si", 0.4078, 0.6173, 0.7401], ["O", 0.6777, 0.8395, 0.9158], ["O", 0.9666, 0.6698, 0.7828], ["O", 0.2039, 0.8957, 0.7928], ["O", 0.4924, 0.1159, 0.6227], ["B", 0.407, 0.0221, 0.9482], ["O", 0.74, 0.2275, 0.7299], ["O", 0.9032, 0.5868, 0.6857], ["B", 0.898, 0.486, 0.8792], ["Si", 0.5277, 0.8387, 0.7837], ["O", 0.772, 0.8358, 0.6251], ["O", 0.3542, 0.0144, 0.8365], ["Si", 0.2534, 0.4102, 0.844], ["O", 0.1199, 0.2541, 0.8443], ["O", 0.1938, 0.818, 0.6266], ["O", 0.675, 0.9805, 0.7768], ["O", 0.1779, 0.1903, 0.9257], ["Si", 0.6308, 0.5013, 0.9294], ["O", 0.1072, 0.685, 0.8287], ["O", 0.1927, 0.5077, 0.8333], ["O", 0.2972, 0.6981, 0.9634], ["O", 0.8174, 0.4392, 0.7548], ["O", 0.6009, 0.8892, 0.8734], ["B", 0.6466, 0.7151, 0.8143], ["B", 0.4515, 0.4443, 0.8824], ["O", 0.9511, 0.0249, 0.8535], ["O", 0.8377, 0.0674, 0.7289], ["O", 0.7867, 0.6259, 0.628], ["O", 0.015, 0.5341, 0.961], ["B", 0.4685, 0.2359, 0.7872], ["O", 0.3446, 0.3256, 0.9741], ["O", 0.7081, 0.3986, 0.7093], ["B", 0.1402, 0.4509, 0.7589], ["O", 0.5162, 0.0491, 0.9641], ["O", 0.5354, 0.3241, 0.8093], ["O", 0.4044, 0.2666, 0.7664], ["O", 0.6537, 0.3654, 0.9305], ["O", 0.6497, 0.36, 0.6286], ["O", 0.4309, 0.8741, 0.8032], ["O", 0.6426, 0.5919, 0.8201], ["B", 0.4745, 0.5275, 0.6543], ["O", 0.9522, 0.0964, 0.6546], ["O", 0.5482, 0.0674, 0.8646], ["Si", 0.8201, 0.1515, 0.9246], ["B", 0.0797, 0.1346, 0.8587], ["Si", 0.9238, 0.7407, 0.6921], ["B", 0.1564, 0.0941, 0.9052], ["Si", 0.0643, 0.7735, 0.8078], ["O", 0.3231, 0.8609, 0.8732], ["O", 0.1278, 0.8053, 0.9605], ["O", 0.519, 0.663, 0.6591], ["O", 0.7542, 0.8375, 0.8236], ["O", 0.8157, 0.2011, 0.6295], ["O", 0.3791, 0.2676, 0.7127], ["O", 0.0223, 0.5414, 0.6294], ["O", 0.1617, 0.2008, 0.7473], ["Si", 0.3286, 0.812, 0.9048], ["B", 0.6673, 0.4952, 0.64], ["O", 0.0763, 0.2749, 0.9608], ["O", 0.3355, 0.453, 0.8744], ["O", 0.5261, 0.4191, 0.8619], ["O", 0.7727, 0.027, 0.9481], ["O", 0.9257, 0.2759, 0.6871], ["Si", 0.4937, 0.7378, 0.6864], ["B", 0.7587, 0.3587, 0.7314], ["O", 0.0262, 0.9741, 0.9636], ["O", 0.6386, 0.8042, 0.7044], ["O", 0.3801, 0.9538, 0.9232], ["O", 0.5467, 0.6, 0.7405], ["B", 0.5714, 0.8207, 0.899], ["B", 0.6936, 0.8839, 0.9434], ["Si", 0.8092, 0.9943, 0.7598], ["O", 0.1691, 0.1244, 0.8774], ["O", 0.7879, 0.261, 0.9414], ["B", 0.534, 0.228, 0.6392], ["O", 0.204, 0.1566, 0.671], ["O", 0.9508, 0.4444, 0.8047], ["O", 0.9902, 0.8393, 0.8262], ["O", 0.9795, 0.2048, 0.9156], ["B", 0.4092, 0.98, 0.8585], ["O", 0.6693, 0.4956, 0.6692], ["O", 0.2951, 0.6429, 0.6284], ["B", 0.7668, 0.3519, 0.9251], ["Si", 0.1718, 0.6718, 0.6395], ["Si", 0.2958, 0.1852, 0.7408], ["O", 0.494, 0.465, 0.9099], ["B", 0.2029, 0.9239, 0.715], ["O", 0.0947, 0.5457, 0.7585], ["B", 0.3072, 0.8135, 0.6846], ["O", 0.2757, 0.4875, 0.7545], ["O", 0.1749, 0.6928, 0.9159], ["O", 0.8572, 0.4125, 0.9035], ["B", 0.8202, 0.662, 0.8866], ["O", 0.3719, 0.6251, 0.7073], ["O", 0.4391, 0.8411, 0.6768], ["O", 0.766, 0.6265, 0.9132], ["O", 0.3038, 0.9011, 0.7044]]}, "structure_after_r2scan": {"lattice_angstrom": [[9.567, 5.524, 0.0], [-9.567, 5.524, 0.0], [0.0, 0.0, 47.512]], "sites_fractional": [["Ga", 0.0031, 0.504, 0.592], ["Ga", 0.1637, 0.83, 0.5893], ["Ga", 0.0058, 0.002, 0.59], ["Ga", 0.1658, 0.3296, 0.5913], ["Ga", 0.3284, 0.667, 0.5916], ["Ga", 0.3381, 0.1623, 0.5888], ["Ga", 0.4992, 0.5025, 0.5892], ["Ga", 0.678, 0.8367, 0.5917], ["Ga", 0.4951, 0.0077, 0.5888], ["Ga", 0.6639, 0.3347, 0.59], ["Ga", 0.8289, 0.6625, 0.5888], ["Ga", 0.8344, 0.1732, 0.5927], ["N", 0.166, 0.6656, 0.5751], ["N", 0.3283, 0.9949, 0.5748], ["N", 0.1744, 0.1686, 0.5759], ["N", 0.3324, 0.5009, 0.5781], ["N", 0.5051, 0.8389, 0.5807], ["N", 0.4997, 0.337, 0.5763], ["N", 0.6643, 0.6668, 0.5759], ["N", 0.8387, 0.0086, 0.578], ["N", 0.666, 0.1693, 0.5775], ["N", 0.8323, 0.4976, 0.5774], ["N", 0.995, 0.8294, 0.577], ["N", 0.0009, 0.3358, 0.5781], ["Ga", 0.1663, 0.6661, 0.5355], ["Ga", 0.3321, 0.999, 0.5346], ["Ga", 0.168, 0.1674, 0.5356], ["Ga", 0.3325, 0.4997, 0.5365], ["Ga", 0.5006, 0.8334, 0.5371], ["Ga", 0.4998, 0.334, 0.5355], ["Ga", 0.6663, 0.6668, 0.5354], ["Ga", 0.8345, 0.002, 0.5366], ["Ga", 0.6675, 0.1674, 0.536], ["Ga", 0.8342, 0.4997, 0.5361], ["Ga", 0.9996, 0.8329, 0.5359], ["Ga", 0.0003, 0.3341, 0.5369], ["N", 0.0, 0.5, 0.5224], ["N", 0.1667, 0.8333, 0.5224], ["N", 0.0, 0.0, 0.5224], ["N", 0.1667, 0.3333, 0.5224], ["N", 0.3333, 0.6667, 0.5224], ["N", 0.3333, 0.1667, 0.5224], ["N", 0.5, 0.5, 0.5224], ["N", 0.6667, 0.8333, 0.5224], ["N", 0.5, 0.0, 0.5224], ["N", 0.6667, 0.3333, 0.5224], ["N", 0.8333, 0.6667, 0.5224], ["N", 0.8333, 0.1667, 0.5224], ["Ga", 0.0, 0.5, 0.4812], ["Ga", 0.1667, 0.8333, 0.4812], ["Ga", 0.0, 0.0, 0.4812], ["Ga", 0.1667, 0.3333, 0.4812], ["Ga", 0.3333, 0.6667, 0.4812], ["Ga", 0.3333, 0.1667, 0.4812], ["Ga", 0.5, 0.5, 0.4812], ["Ga", 0.6667, 0.8333, 0.4812], ["Ga", 0.5, 0.0, 0.4812], ["Ga", 0.6667, 0.3333, 0.4812], ["Ga", 0.8333, 0.6667, 0.4812], ["Ga", 0.8333, 0.1667, 0.4812], ["N", 0.1667, 0.6667, 0.4677], ["N", 0.3333, 1.0, 0.4677], ["N", 0.1667, 0.1667, 0.4677], ["N", 0.3333, 0.5, 0.4677], ["N", 0.5, 0.8333, 0.4677], ["N", 0.5, 0.3333, 0.4677], ["N", 0.6667, 0.6667, 0.4677], ["N", 0.8333, 1.0, 0.4677], ["N", 0.6667, 0.1667, 0.4677], ["N", 0.8333, 0.5, 0.4677], ["N", 0.0, 0.8333, 0.4677], ["N", 1.0, 0.3333, 0.4677], ["Ga", 0.1667, 0.6667, 0.4265], ["Ga", 0.3333, 1.0, 0.4265], ["Ga", 0.1667, 0.1667, 0.4265], ["Ga", 0.3333, 0.5, 0.4265], ["Ga", 0.5, 0.8333, 0.4265], ["Ga", 0.5, 0.3333, 0.4265], ["Ga", 0.6667, 0.6667, 0.4265], ["Ga", 0.8333, 1.0, 0.4265], ["Ga", 0.6667, 0.1667, 0.4265], ["Ga", 0.8333, 0.5, 0.4265], ["Ga", 0.0, 0.8333, 0.4265], ["Ga", 1.0, 0.3333, 0.4265], ["N", 0.0, 0.5, 0.4131], ["N", 0.1667, 0.8333, 0.4131], ["N", 0.0, 0.0, 0.4131], ["N", 0.1667, 0.3333, 0.4131], ["N", 0.3333, 0.6667, 0.4131], ["N", 0.3333, 0.1667, 0.4131], ["N", 0.5, 0.5, 0.4131], ["N", 0.6667, 0.8333, 0.4131], ["N", 0.5, 0.0, 0.4131], ["N", 0.6667, 0.3333, 0.4131], ["N", 0.8333, 0.6667, 0.4131], ["N", 0.8333, 0.1667, 0.4131], ["Ga", 0.0, 0.5, 0.3719], ["Ga", 0.1667, 0.8333, 0.3719], ["Ga", 0.0, 0.0, 0.3719], ["Ga", 0.1667, 0.3333, 0.3719], ["Ga", 0.3333, 0.6667, 0.3719], ["Ga", 0.3333, 0.1667, 0.3719], ["Ga", 0.5, 0.5, 0.3719], ["Ga", 0.6667, 0.8333, 0.3719], ["Ga", 0.5, 0.0, 0.3719], ["Ga", 0.6667, 0.3333, 0.3719], ["Ga", 0.8333, 0.6667, 0.3719], ["Ga", 0.8333, 0.1667, 0.3719], ["N", 0.1667, 0.6667, 0.3584], ["N", 0.3333, 1.0, 0.3584], ["N", 0.1667, 0.1667, 0.3584], ["N", 0.3333, 0.5, 0.3584], ["N", 0.5, 0.8333, 0.3584], ["N", 0.5, 0.3333, 0.3584], ["N", 0.6667, 0.6667, 0.3584], ["N", 0.8333, 1.0, 0.3584], ["N", 0.6667, 0.1667, 0.3584], ["N", 0.8333, 0.5, 0.3584], ["N", 0.0, 0.8333, 0.3584], ["N", 1.0, 0.3333, 0.3584], ["H", 0.3333, 1.0, 0.3369], ["H", 0.1667, 0.1667, 0.3369], ["H", 0.3333, 0.5, 0.3369], ["H", 0.5, 0.8333, 0.3369], ["H", 0.6667, 0.6667, 0.3369], ["H", 0.6667, 0.1667, 0.3369], ["H", 0.8333, 0.5, 0.3369], ["H", 0.0, 0.8333, 0.3369], ["H", 1.0, 0.3333, 0.3369], ["Ga", 0.0081, 0.4997, 0.9987], ["Ga", 0.1639, 0.8311, 0.003], ["Ga", 0.0023, 0.9977, 0.0017], ["Ga", 0.1851, 0.3285, 0.9933], ["Ga", 0.3344, 0.673, 0.0008], ["Ga", 0.3343, 0.1802, 0.9967], ["Ga", 0.4904, 0.484, 0.9935], ["Ga", 0.6642, 0.8303, 0.0026], ["Ga", 0.499, 0.0037, 0.001], ["Ga", 0.6711, 0.3292, 0.0048], ["Ga", 0.8221, 0.6615, 0.0049], ["Ga", 0.8398, 0.164, 0.9997], ["N", 0.1647, 0.6672, 0.0151], ["N", 0.3299, 0.0028, 0.0129], ["N", 0.1639, 0.1617, 0.0143], ["N", 0.3351, 0.5066, 0.0115], ["N", 0.5011, 0.8392, 0.0141], ["N", 0.5094, 0.3319, 0.0138], ["N", 0.659, 0.6619, 0.0145], ["N", 0.836, 0.9989, 0.0137], ["N", 0.6741, 0.1649, 0.0136], ["N", 0.8375, 0.5, 0.0119], ["N", 0.9939, 0.8254, 0.0143], ["N", 0.0021, 0.3325, 0.0119], ["Ga", 0.1668, 0.6663, 0.0553], ["Ga", 0.3331, 0.0021, 0.0541], ["Ga", 0.1673, 0.168, 0.0542], ["Ga", 0.333, 0.4997, 0.0527], ["Ga", 0.4992, 0.8335, 0.0549], ["Ga", 0.4994, 0.3336, 0.0544], ["Ga", 0.6633, 0.6649, 0.055], ["Ga", 0.8344, 0.0006, 0.0548], ["Ga", 0.6681, 0.1655, 0.0552], ["Ga", 0.8354, 0.5, 0.055], ["Ga", 0.9999, 0.8335, 0.0556], ["Ga", 0.0019, 0.3332, 0.053], ["N", 0.0, 0.5, 0.0681], ["N", 0.1667, 0.8333, 0.0681], ["N", 0.0, 0.0, 0.0681], ["N", 0.1667, 0.3333, 0.0681], ["N", 0.3333, 0.6667, 0.0681], ["N", 0.3333, 0.1667, 0.0681], ["N", 0.5, 0.5, 0.0681], ["N", 0.6667, 0.8333, 0.0681], ["N", 0.5, 0.0, 0.0681], ["N", 0.6667, 0.3333, 0.0681], ["N", 0.8333, 0.6667, 0.0681], ["N", 0.8333, 0.1667, 0.0681], ["Ga", 0.0, 0.5, 0.1093], ["Ga", 0.1667, 0.8333, 0.1093], ["Ga", 0.0, 0.0, 0.1093], ["Ga", 0.1667, 0.3333, 0.1093], ["Ga", 0.3333, 0.6667, 0.1093], ["Ga", 0.3333, 0.1667, 0.1093], ["Ga", 0.5, 0.5, 0.1093], ["Ga", 0.6667, 0.8333, 0.1093], ["Ga", 0.5, 0.0, 0.1093], ["Ga", 0.6667, 0.3333, 0.1093], ["Ga", 0.8333, 0.6667, 0.1093], ["Ga", 0.8333, 0.1667, 0.1093], ["N", 0.1667, 0.6667, 0.1228], ["N", 0.3333, 1.0, 0.1228], ["N", 0.1667, 0.1667, 0.1228], ["N", 0.3333, 0.5, 0.1228], ["N", 0.5, 0.8333, 0.1228], ["N", 0.5, 0.3333, 0.1228], ["N", 0.6667, 0.6667, 0.1228], ["N", 0.8333, 1.0, 0.1228], ["N", 0.6667, 0.1667, 0.1228], ["N", 0.8333, 0.5, 0.1228], ["N", 0.0, 0.8333, 0.1228], ["N", 1.0, 0.3333, 0.1228], ["Ga", 0.1667, 0.6667, 0.164], ["Ga", 0.3333, 1.0, 0.164], ["Ga", 0.1667, 0.1667, 0.164], ["Ga", 0.3333, 0.5, 0.164], ["Ga", 0.5, 0.8333, 0.164], ["Ga", 0.5, 0.3333, 0.164], ["Ga", 0.6667, 0.6667, 0.164], ["Ga", 0.8333, 1.0, 0.164], ["Ga", 0.6667, 0.1667, 0.164], ["Ga", 0.8333, 0.5, 0.164], ["Ga", 0.0, 0.8333, 0.164], ["Ga", 1.0, 0.3333, 0.164], ["N", 0.0, 0.5, 0.1775], ["N", 0.1667, 0.8333, 0.1775], ["N", 0.0, 0.0, 0.1775], ["N", 0.1667, 0.3333, 0.1775], ["N", 0.3333, 0.6667, 0.1775], ["N", 0.3333, 0.1667, 0.1775], ["N", 0.5, 0.5, 0.1775], ["N", 0.6667, 0.8333, 0.1775], ["N", 0.5, 0.0, 0.1775], ["N", 0.6667, 0.3333, 0.1775], ["N", 0.8333, 0.6667, 0.1775], ["N", 0.8333, 0.1667, 0.1775], ["Ga", 0.0, 0.5, 0.2187], ["Ga", 0.1667, 0.8333, 0.2187], ["Ga", 0.0, 0.0, 0.2187], ["Ga", 0.1667, 0.3333, 0.2187], ["Ga", 0.3333, 0.6667, 0.2187], ["Ga", 0.3333, 0.1667, 0.2187], ["Ga", 0.5, 0.5, 0.2187], ["Ga", 0.6667, 0.8333, 0.2187], ["Ga", 0.5, 0.0, 0.2187], ["Ga", 0.6667, 0.3333, 0.2187], ["Ga", 0.8333, 0.6667, 0.2187], ["Ga", 0.8333, 0.1667, 0.2187], ["N", 0.1667, 0.6667, 0.2321], ["N", 0.3333, 1.0, 0.2321], ["N", 0.1667, 0.1667, 0.2321], ["N", 0.3333, 0.5, 0.2321], ["N", 0.5, 0.8333, 0.2321], ["N", 0.5, 0.3333, 0.2321], ["N", 0.6667, 0.6667, 0.2321], ["N", 0.8333, 1.0, 0.2321], ["N", 0.6667, 0.1667, 0.2321], ["N", 0.8333, 0.5, 0.2321], ["N", 0.0, 0.8333, 0.2321], ["N", 1.0, 0.3333, 0.2321], ["H", 0.3333, 1.0, 0.2536], ["H", 0.1667, 0.1667, 0.2536], ["H", 0.3333, 0.5, 0.2536], ["H", 0.5, 0.8333, 0.2536], ["H", 0.6667, 0.6667, 0.2536], ["H", 0.6667, 0.1667, 0.2536], ["H", 0.8333, 0.5, 0.2536], ["H", 0.0, 0.8333, 0.2536], ["H", 1.0, 0.3333, 0.2536], ["Si", 0.6716, 0.7406, 0.729], ["Si", 0.0257, 0.5408, 0.8339], ["O", 0.6713, 0.8384, 0.9647], ["O", 0.4355, 0.1223, 0.7874], ["B", 0.6332, 0.0848, 0.8827], ["Si", 0.8395, 0.1711, 0.6611], ["O", 0.4201, 0.7685, 0.7518], ["O", 0.2336, 0.0347, 0.7356], ["O", 0.7869, 0.7096, 0.7163], ["Si", 0.9384, 0.5321, 0.7755], ["O", 0.8488, 0.6238, 0.8738], ["O", 0.1515, 0.2886, 0.6284], ["O", 0.026, 0.3227, 0.7661], ["O", 0.4819, 0.7983, 0.91], ["O", 0.9249, 0.087, 0.777], ["O", 0.4602, 0.2461, 0.6649], ["Si", 0.1437, 0.9612, 0.9474], ["B", 0.7484, 0.505, 0.6896], ["Si", 0.3358, 0.9838, 0.8051], ["O", 0.8714, 0.8096, 0.6656], ["O", 0.0689, 0.0164, 0.6256], ["O", 0.6952, 0.075, 0.68], ["O", 0.7064, 0.1697, 0.9047], ["Si", 0.473, 0.4404, 0.8301], ["B", 0.07, 0.2423, 0.9344], ["O", 0.5269, 0.505, 0.6299], ["B", 0.0311, 0.2019, 0.7636], ["Si", 0.172, 0.6828, 0.9496], ["O", 0.4976, 0.716, 0.7982], ["O", 0.7919, 0.8005, 0.8723], ["O", 0.3091, 0.0725, 0.9568], ["O", 0.3713, 0.4277, 0.6693], ["O", 0.9329, 0.474, 0.862], ["Si", 0.8411, 0.8783, 0.8418], ["Si", 0.7749, 0.1665, 0.7085], ["O", 0.6102, 0.5583, 0.9623], ["O", 0.1248, 0.9687, 0.9139], ["O", 0.0563, 0.8662, 0.7061], ["O", 0.7451, 0.842, 0.7554], ["O", 0.317, 0.4155, 0.8249], ["O", 0.1773, 0.7105, 0.6734], ["Si", 0.3458, 0.2778, 0.68], ["B", 0.8018, 0.7682, 0.641], ["Si", 0.0872, 0.1423, 0.6456], ["Si", 0.3876, 0.6189, 0.7387], ["O", 0.7283, 0.9412, 0.9196], ["O", 0.9541, 0.684, 0.7819], ["O", 0.1744, 0.9229, 0.7964], ["O", 0.4511, 0.1453, 0.6197], ["B", 0.4095, 0.0352, 0.9478], ["O", 0.7136, 0.2354, 0.7299], ["O", 0.89, 0.5969, 0.6877], ["B", 0.881, 0.5248, 0.8817], ["Si", 0.4906, 0.841, 0.7815], ["O", 0.7547, 0.8391, 0.6264], ["O", 0.3474, 0.0218, 0.8381], ["Si", 0.2174, 0.4255, 0.8488], ["O", 0.0813, 0.2756, 0.8538], ["O", 0.1923, 0.8237, 0.6262], ["O", 0.6401, 0.9827, 0.7763], ["O", 0.1486, 0.1898, 0.9228], ["Si", 0.6078, 0.524, 0.9295], ["O", 0.0784, 0.7054, 0.8304], ["O", 0.1646, 0.5282, 0.8377], ["O", 0.3168, 0.7208, 0.9646], ["O", 0.8023, 0.4458, 0.756], ["O", 0.6369, 0.9645, 0.8772], ["B", 0.5993, 0.7175, 0.8143], ["B", 0.4214, 0.4604, 0.8849], ["O", 0.9147, 0.0449, 0.8462], ["O", 0.8098, 0.0741, 0.7297], ["O", 0.7821, 0.6353, 0.6286], ["O", 0.0385, 0.5465, 0.9611], ["B", 0.4346, 0.2451, 0.7888], ["O", 0.3413, 0.3266, 0.9744], ["O", 0.6901, 0.4146, 0.7111], ["B", 0.1225, 0.457, 0.7592], ["O", 0.5171, 0.0599, 0.9641], ["O", 0.4928, 0.3295, 0.8118], ["O", 0.3736, 0.2768, 0.7675], ["O", 0.6437, 0.3966, 0.9288], ["O", 0.6422, 0.3697, 0.6299], ["O", 0.3877, 0.8741, 0.7994], ["O", 0.5947, 0.5965, 0.8222], ["B", 0.4631, 0.5342, 0.6535], ["O", 0.9377, 0.1025, 0.659], ["O", 0.5399, 0.1077, 0.8685], ["Si", 0.8159, 0.2036, 0.9305], ["B", 0.0331, 0.1392, 0.8592], ["Si", 0.9106, 0.7514, 0.6934], ["B", 0.123, 0.0863, 0.9039], ["Si", 0.0344, 0.7885, 0.8082], ["O", 0.3457, 0.8713, 0.8729], ["O", 0.1365, 0.8135, 0.9594], ["O", 0.5087, 0.6695, 0.6588], ["O", 0.7057, 0.8423, 0.823], ["O", 0.8066, 0.2026, 0.6298], ["O", 0.3542, 0.2826, 0.7136], ["O", 0.0157, 0.5469, 0.6293], ["O", 0.1277, 0.1932, 0.7477], ["Si", 0.3535, 0.8302, 0.9051], ["B", 0.6617, 0.5071, 0.6407], ["O", 0.0782, 0.2882, 0.9608], ["O", 0.31, 0.4781, 0.8778], ["O", 0.4885, 0.4267, 0.8643], ["O", 0.7836, 0.0905, 0.9577], ["O", 0.9027, 0.2843, 0.6882], ["Si", 0.4789, 0.7414, 0.6859], ["B", 0.7392, 0.3689, 0.7325], ["O", 0.0302, 0.9796, 0.9642], ["O", 0.6215, 0.8099, 0.7045], ["O", 0.3837, 0.9696, 0.9225], ["O", 0.5286, 0.6056, 0.7405], ["B", 0.6158, 0.8922, 0.902], ["B", 0.7244, 0.9479, 0.9484], ["Si", 0.7786, 0.0003, 0.7604], ["O", 0.1006, 0.0902, 0.8761], ["O", 0.7941, 0.3212, 0.947], ["B", 0.5139, 0.2479, 0.6394], ["O", 0.192, 0.1576, 0.6711], ["O", 0.933, 0.462, 0.8061], ["O", 0.9396, 0.8386, 0.824], ["O", 0.9633, 0.2361, 0.9174], ["B", 0.4122, 0.9994, 0.8598], ["O", 0.6594, 0.5101, 0.6698], ["O", 0.2878, 0.6452, 0.6288], ["B", 0.7682, 0.4015, 0.9277], ["Si", 0.1653, 0.6764, 0.6396], ["Si", 0.2709, 0.1938, 0.7412], ["O", 0.4642, 0.4777, 0.9122], ["B", 0.1918, 0.9355, 0.715], ["O", 0.0798, 0.5541, 0.7595], ["B", 0.2939, 0.8209, 0.6846], ["O", 0.2558, 0.4897, 0.7534], ["O", 0.2041, 0.7027, 0.9159], ["O", 0.87, 0.4762, 0.9086], ["B", 0.7899, 0.6926, 0.8867], ["O", 0.3554, 0.6234, 0.7056], ["O", 0.4256, 0.8466, 0.6769], ["O", 0.7308, 0.6589, 0.9128], ["O", 0.2912, 0.9111, 0.7039]]}, "definitions": "The barrier for holes is the channel's valence edge less the insulator's, and that for electrons is the insulator's conduction edge less the channel's. By our own rule, the glass's valence edge passes over one filled level for every 20 anions, which in oxides usually puts it 0.2 to 0.7 eV under the highest, and with nitrogen can put it further. Its conduction edge passes over up to as many empty levels that are spread over fewer than ten atoms.", "run_times": ["r²SCAN and HSE06 on the channel's crystal (4 atoms): 11 s on 16 vCPUs (Intel Xeon).", "melt, quench and vibrations of the glass with PET-MAD, 6 runs (121 atoms): 1,122 to 1,188 s each on 4 vCPUs (Intel Xeon).", "r²SCAN relaxation of the glass in the DFT code, 6 runs (121 atoms): 136 to 361 s each on 16 vCPUs (AMD EPYC, Intel Xeon).", "levels of the glass in the DFT code, once with HSE06 and twice with dielectric-dependent PBE0, 6 runs (121 atoms): 180 to 384 s each on 16 vCPUs (AMD EPYC, Intel Xeon).", "melt and quench of the insulator on the channel with PET-MAD, 10 runs (309 atoms): 1,429 to 2,361 s each on 16 vCPUs (AMD EPYC).", "r²SCAN relaxation of the stack in the DFT code, 10 runs (399 atoms): 293 to 725 s each on 16 vCPUs (AMD EPYC, Intel Xeon)."]}